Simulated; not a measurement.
{"formula": "CsHfS3", "space_group": "C2/c", "property": "Bader charges", "method": {"name": "r²SCAN+rVV10, with Bader's analysis of the density", "program": "our DFT code", "known_error": "In our tests on over 100 crystals, our DFT code's and VASP's mean charges of an element differed by 0.01 e in the median, and by about 0.3 e at most, in perchlorates, where our DFT code's match a calculation with all the electrons."}, "notes": ["Sites are numbered by element in the order of the structure's list, and are given only where an element's atoms differ by 0.05 e or more.", "A Bader charge is not an oxidation state: in a salt it's usually smaller, and in an alloy it also counts how the atoms share the space.", "Our own script averages the atoms' charges, and gives any maximum of the density on a bond between two like atoms of a non-metal or metalloid to those atoms.", "The values leave out spin–orbit coupling.", "The remaining notes are on the crystal's structure and ground state.", "The gap in r²SCAN+rVV10 is typically 20 to 30% too narrow, by our tests."], "values": {"mean_charges_e": {"Cs": 0.82, "Hf": 2.23, "S": -1.02}, "charges_of_unlike_sites_e": {"S1": -0.67, "S2": -1.22, "S3": -1.16}, "mean_basin_volumes_Å3": {"Cs": 36.8, "Hf": 12.5, "S": 31.6}}, "structure": {"cell": {"a": 12.811, "b": 14.227, "c": 6.454, "beta": 92.48}, "sites": [["Cs", "8f", 0.1626, 0.0912, 0.3597], ["Hf", "4e", 0, 0.4263, 0.25], ["Hf", "4e", 0, 0.687, 0.25], ["S", "8f", 0.0693, 0.1485, 0.8442], ["S", "8f", 0.1138, 0.4329, 0.9339], ["S", "8f", 0.1134, 0.3185, 0.4413]], "relaxed_in": "r²SCAN+rVV10", "starting_structure": "a calculated one from the Alexandria database"}, "ground_state": {"method": "r²SCAN+rVV10", "program": "our DFT code", "energy_above_hull_meV_per_atom": 19, "magnetic_order": "none"}, "run_times": {"this_property": ["Our DFT code, r²SCAN+rVV10 single point with Bader charges (20 atoms, 72 k-points): 32 s on 16 vCPUs (AMD EPYC)."]}}